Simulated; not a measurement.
{"property": "core-level binding energies and their shifts (XPS)", "surface": "Si(100)-(2×1), with one Br on each dimer atom", "species": "The face's own top atoms, with nothing added.", "structure_from": "r²SCAN+rVV10 in our DFT code relaxed it.", "series": ["Core levels of Si(100), changing how the surface is ended"], "slab": "The slab was cut from the bulk crystal, with 7 atomic layers and an H-capped back. The lowest 2 layers and their H are held. Here its cell has 56 Si, 16 H and 8 Br in all, on 1.18 nm².", "definition": "A binding energy is the energy that takes one electron out of that atom's core shell, with the other electrons relaxed and the nuclei held, as in the main line of an X-ray photoelectron spectrum (XPS). It counts from the clean face's vacuum level, with the substrate's own lines held where they are on the clean face, as spectra are aligned in practice. A measured spectrum counts from the sample's Fermi level, and so lies several eV lower, so it's the distances between the lines here, the substrate's included, that compare with one. A shift is this line less the other, so that a positive one is a higher binding energy. Its initial-state part is the change in the depth of the shell's Kohn–Sham level without a hole, and its final-state part is the rest, which is negative where the hole is better screened. Satellites, multiplets and vibrations are left out.", "method": "Plane-wave PAW DFT in VASP 6.6.1, in r²SCAN, HSE06 and PBEsol, all on that one structure, with a cutoff of 450 eV, real-space projectors, Gaussian smearing of 0.05 eV, a shifted 2×2 mesh, and the Coulomb kernel cut off across the vacuum. The PAW files are Si_GW, H and Br_GW. Each energy is the difference of two self-consistent total energies, with and without the hole (ΔSCF). The hole is spherical and has no spin, and the rest of the core is frozen. The runs have no spin. The electron leaves the slab. Our own classical correction turns the thin slab, with a hole in every cell, into a thick solid with one hole. It treats the hole as a charge in a layered dielectric (after Komsa and Pasquarello, Phys. Rev. Lett. 110, 095505, 2013), whose permittivity is the slab's own answer to a field in r²SCAN. With a hole the bands' fillings are held, with few or no empty bands, so VASP's warnings of too few bands and of their order are expected. The energy is minimised until a step gains under 3 meV, or for at most 16 steps (twice, if those still gain over 30), in PBEsol from the ground state's orbitals, and then in each other functional from the last one's. That aims at the state which grows out of the ground state, though where the hole pulls an empty level down, electrons can drift into it. HSE06 took one point of that mesh, plus r²SCAN's change from there to the whole mesh. Charges are Bader's, from critic2, and count the hole's own. They're only a rough guide to a shift, since a hole makes its atom's basin swell, and the border between two atoms of one element moves easily. A bond here is a distance within about 0.4 Å of the sum of two covalent radii.", "scale": "The calculation gives only differences, so each functional is made to match one measured line of each element, which no shift depends on: Br 3d5/2 at 77.36 eV in HBr gas (as given by Beach, 1985); Si 2p3/2 at 107.1 eV in SiH4 gas (our estimate from the 107.3 eV that Ozaki et al., 2016 give for Si 2p, which we take for the doublet's centre).", "known_errors": "Our lab check was on bare and ended faces of Si, Ge, diamond and SiC, small organic molecules on Si and Ge, and bare III–V faces. r²SCAN missed 31 measured shifts between two lines of one element in one sample by 0.12 eV on average, or 25% of their mean size (HSE06 by 0.12 eV and PBEsol by 0.14 eV), and by 0.6 at most, and had the right sign in 24 of the 25 of 0.2 eV or more. It missed 6 distances between lines of unlike elements by 0.17 eV on average, or 0.06% (HSE06 by 0.16 eV and PBEsol by 0.24 eV), and by 0.3 at most. In a change of those from one species or surface to another it missed by 0.23 eV, or 25% of the changes' mean size. That met our own marks. It had no case like this one, with such a species on this sort of substrate, so these values' errors may be larger. On the molecules by which we chose the PAW files, r²SCAN's shifts differed on average from those of all-electron PySCF, whose whole core relaxes, by 0.08 eV for Br (3%; 4 molecules; 0.01 eV in the final-state part alone) and 0.18 eV for Si (7%; 6 molecules; 0.11 eV in the final-state part alone). In tests on a few insulators and semiconductors, a line moved by 0.03 eV on average and 0.16 at most with the holes twice as far apart, at the same coverage (21 holes, in PBEsol); by 0.03 eV on average and 0.10 at most with a thicker slab (9 holes, in PBEsol); by 0.01 eV on average and 0.08 at most with a finer k-mesh (15 holes, in PBEsol); by 0.03 eV on average and 0.13 at most with a cutoff of 600 eV and exact projectors (9 holes, in r²SCAN). A line also depends on its structure: bonds 0.02 Å shorter moved one molecule's Hf 4f by 0.22 eV.", "substrate": {"about": "Its own lines are of a hole on one atom near the clean slab's middle, which is only 6 Å under its outermost atoms, moved by their initial-state shifts to the mean of that element's atoms there.", "binding_energy_eV": {"Si 2p3/2": {"r²SCAN": 104.68, "HSE06": 104.81, "PBEsol": 104.76}}, "standard_deviation_of_those_atoms'_levels_in_r²SCAN_eV": {"Si": 0.15}, "electronic_permittivity_in_the_slab's_middle_in_r²SCAN": 11.3}, "lines": [{"line": "Br 3d5/2", "atom": "Br1", "which_is": "Br bonded to Si", "atoms_like_it_with_itself": 8, "bond_lengths_ang": {"Si": [2.22]}, "height_over_the_clean_face's_outermost_heavy_atom_ang": 0.0, "binding_energy_eV": {"r²SCAN": 74.41, "HSE06": 74.41, "PBEsol": 74.36}, "in_r²SCAN": {"bader_charge_without_and_with_the_hole_e": [-0.65, 0.02], "correction_for_the_hole's_images_already_included_eV": 2.64}}, {"line": "Si 2p3/2", "atom": "Si2", "which_is": "Si bonded to Br and 3 Si", "atoms_like_it_with_itself": 8, "bond_lengths_ang": {"Br": [2.22], "Si": [2.35, 2.35, 2.42]}, "height_over_the_clean_face's_outermost_heavy_atom_ang": -2.1, "binding_energy_eV": {"r²SCAN": 105.45, "HSE06": 105.58, "PBEsol": 105.45}, "shifts": [{"from": "the substrate's own line", "eV": {"r²SCAN": 0.76, "HSE06": 0.77, "PBEsol": 0.7}, "initial-state_part_in_r²SCAN_eV": 0.6, "final-state_part_in_r²SCAN_eV": 0.16}], "in_r²SCAN": {"bader_charge_without_and_with_the_hole_e": [0.62, -0.69], "correction_for_the_hole's_images_already_included_eV": 2.5}}, {"line": "Si 2p3/2", "atom": "Si3", "which_is": "Si bonded to 4 Si", "atoms_like_it_with_itself": 8, "bond_lengths_ang": {"Si": [2.35, 2.35, 2.35, 2.37]}, "height_over_the_clean_face's_outermost_heavy_atom_ang": -3.3, "binding_energy_eV": {"r²SCAN": 104.61, "HSE06": 104.75, "PBEsol": 104.69}, "shifts": [{"from": "the substrate's own line", "eV": {"r²SCAN": -0.07, "HSE06": -0.07, "PBEsol": -0.07}, "initial-state_part_in_r²SCAN_eV": -0.11, "final-state_part_in_r²SCAN_eV": 0.04}], "in_r²SCAN": {"bader_charge_without_and_with_the_hole_e": [0.05, -1.48], "correction_for_the_hole's_images_already_included_eV": 2.46}}], "agreement_of_the_functionals": {"shifts_whose_sign_they_agree_on": 1, "shifts_whose_sign_they_disagree_on": 0, "other_shifts_within_0.1_eV_of_zero_in_one_or_more": 1, "their_mean_span": "0.04 eV, or 9% of the shifts' mean size"}, "structure": {"about": "In Å, with z along the outward normal. The atoms with lines are numbered, and the slab's nearest atoms follow.", "cell_ang": [[10.872, 0.0, 0.0], [0.0, 10.872, 0.0], [0.0, 0.0, 22.0]], "atoms": ["Br1 0.00 0.00 0.00", "Si2 -0.52 0.52 -2.10", "Si3 1.28 1.44 -3.30", "Si -0.01 2.73 -4.79", "Si -1.44 -1.28 -3.31", "Si 2.20 3.24 -2.10", "Si 2.71 0.01 -4.56", "Si -2.22 2.23 -2.10", "Si -2.73 0.01 -4.79"]}, "run_times": ["the ground state of a slab in VASP, in PBEsol and then r²SCAN, with its answer to a field (80 atoms): 470 s on 16 vCPUs (AMD EPYC).", "the ground state of a slab in VASP, in PBEsol and then r²SCAN and then HSE06 (80 atoms): 627 s on 16 vCPUs (AMD EPYC).", "a core hole of a slab in VASP, in PBEsol and then r²SCAN, 4 runs (80 atoms): 225 to 351 s each on 16 vCPUs (AMD EPYC, Intel Xeon).", "a core hole of a slab in VASP, in PBEsol and then r²SCAN and then HSE06, 4 runs (80 atoms): 443 to 720 s each on 16 vCPUs (AMD EPYC)."]}